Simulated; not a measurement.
{"formula": "Ba2YNbO6", "space_group": "Fm-3m", "property": "core-level shift in X-ray photoemission", "of": {"line": "Ba 3d", "reference": "barium, in space group 229"}, "method": {"name": "r²SCAN without spin–orbit coupling, with a core electron taken out of one atom in a supercell of 40 atoms, and the valence electrons relaxed (ΔSCF). Our own script subtracts the reference crystal's result", "program": "VASP 6.6.1, with our DFT code and pydefect 0.10.1 for a charged supercell's images", "known_error": "In our tests on 16 lines of oxides with a gap, 11 shifts were 0.4 to 1.5 eV above the measured ones, by 1.1 on average, and the others, which were Ti's and those of the narrow-gap Bi₂O₂Se, were up to 0.8 below them."}, "notes": ["The hole leaves the supercell charged. The screening part includes a correction of +0.55 eV for its periodic images, with the electrons' permittivity of 4.4 that our DFT code gives in r²SCAN.", "Counted from the valence band's top, as the known error's measurements of such crystals are too, a shift tells as much of that top as of the atom's charge. Counted from the Fermi level, as most spectra are, the line would lie higher by up to that top's real distance from the conduction band. The top is r²SCAN's, whose error differs between kinds of state, so a small shift between two crystals with unlike tops may be the functional's.", "A positive shift is a higher binding energy than the reference's. The initial-state part is from the level's depth in the ground state, and the screening part is positive where the hole is screened less well than in the reference. Satellites, vibrations and surfaces are left out.", "The level's depth is from the crystal's own cell, and the screening part from two runs of the supercell with the same settings, with the hole and without. There the hole's atom is a species of its own, and the others may have softer PAW files.", "The reference was calculated at its measured structure.", "The remaining notes are on the crystal's structure and ground state.", "In a wide-gap oxide of Ti, V, Nb, Ta, Mo or W, the gap in r²SCAN is typically 0 to 15% below the measured edge of absorption, by our tests."], "structure": {"cell": {"a": 8.46}, "sites": [["Ba", "8c", 0.25, 0.25, 0.25], ["Y", "4a", 0, 0, 0], ["Nb", "4b", 0.5, 0.5, 0.5], ["O", "24e", 0.2641, 0, 0]], "relaxed_in": "r²SCAN", "starting_structure": "a measured one from the Crystallography Open Database"}, "values": {"binding_energy_from_the_valence_band_top_eV": 778.38, "binding_energy_shift_eV": -2.12, "initial_state_part_eV": -3.94, "screening_part_eV": 1.82, "counted_from": "the valence band's top", "reference_counted_from": "the Fermi level"}, "ground_state": {"method": "r²SCAN", "program": "our DFT code", "energy_above_hull_meV_per_atom": 0, "magnetic_order": "none"}, "run_times": {"this_property": ["Our DFT code, r²SCAN DFPT permittivity and Born charges with their ground state (10 atoms, 4×4×4 k-mesh, 4×4×4 k-mesh for the field's response in a reduced basis): 1.8 min on 4 vCPUs (Intel Xeon).", "pydefect, image-charge correction: 2 s on 4 vCPUs (AMD EPYC).", "Its runs, timed or not, include those on its reference."]}}